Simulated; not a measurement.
{"fragment": "CH2CHCHC", "formula": "C4H4", "face": "Ni₂Al₃(10-11)", "about": "Part of a network of reactions for the thermal atomic layer deposition of Ni2Al3 on itself. The slab was cut from the crystal at rev-vdW-DF2's lattice (a = 4.023, c = 4.895 Å), and is 8.5 Å thick, with its lowest 56% of atoms held and Al outermost. In rev-vdW-DF2 it had the lowest surface energy of 27 endings of 9 low-index faces that aren't polar, each in its smallest cell, at chemical potentials midway between those of the film's equilibria with its two neighbouring solids. In rev-vdW-DF2's tests of this slab with Cl, CO and an adatom, a finer k-mesh than the energies' moved an energy of adsorption by up to 0.01 eV (0.9%), a wider cell (where the site was the same) by 0.01 eV (0.9%), and more held layers by 0.04 eV (2.9%), where the percentages are of those energies' mean size.", "method": "Plane-wave PAW DFT. rev-vdW-DF2 made the structures and vibrations, from starts that learned potentials proposed, and r²SCAN+rVV10, optB88-vdW and RPBE are single points on those structures. optB88-vdW is close kin to rev-vdW-DF2, so their agreement shows little, and RPBE has no dispersion, so it binds large fragments too weakly. A star marks what is adsorbed. Each fragment is alone in its cell on a clean face, where a film that grows is crowded and rough. Energies are electronic, with no zero-point energy unless they say so. The slab is Al60Ni30, with its lowest 50 atoms held, in a cell of 1.21 nm² by 25 Å, with a dipole correction. Its k-mesh is 2×2 shifted for structures and 3×3 for energies, which are extrapolated from a Gaussian smearing of 0.2 eV. Each energy had a search for lower electronic states. rev-vdW-DF2's also tested for a magnet, and the other methods have spin only where it found one. Free molecules and solids were relaxed in rev-vdW-DF2 too, in cells and meshes of their own, and each method has one cutoff for them and the slab. Atoms count as bonded within 1.22 times the sum of their covalent radii plus 0.1 Å, and hollows of different stacking aren't told apart. Wavenumbers are with the slab held still, so by the reduced mass the stretch of a bond to one of its atoms is too low, by up to about half where that atom is much the lighter.", "search": "The learned potential PET-MAD relaxed 112 starts, which were made by docking it at random sites. It then tried 64 changes to the lowest. Another learned potential relaxed 144 more starts. DFT relaxed 4 of the proposed structures.", "known_errors": ["Against 9 binding energies of H, O and small molecules on Ru, Rh and Ir, derived from measurements, the mean absolute error was 0.33 eV (29% of the mean size) in rev-vdW-DF2, 0.49 (43%) in r²SCAN+rVV10, 0.33 (29%) in optB88-vdW and 0.29 (25%) in RPBE. In rev-vdW-DF2, all of them were too strong. RPBE's error is mostly that of NH₃ and two alkanes, which it binds too weakly or not at all. In rev-vdW-DF2, 7 differences between them of over 0.2 eV (0.61 on average) were 25% off, and 100% had the right sign. So rev-vdW-DF2 missed our pass mark (0.2 eV and 25%, with differences under 50% off and 85% right in sign). Trends between faces are barely tested. No measured case had a halogen, a precursor or a large ligand, or was on Mo or a compound.", "A random 75 early fragments were searched again, about three times as hard and from another seed. In rev-vdW-DF2 that found a state over 0.1 eV lower (3% of a mean formation energy) in 6 of them, by at most 0.8 eV. The larger ones among them had had about 50 to 65 starts on PET-MAD, where later ones have 112."], "first_starts_that_became_something_else_on_PET-MAD": {"cyclo[CCH(CH2)CH]*": 4, "CH2CHCCH*": 1, "cyclo[CCH2CHCH]*": 1}, "formation_energy_eV": {"reaction": "4 CH4(g) → CH2CHCHC* + 6 H2(g)", "rev-vdW-DF2": 3.34, "r²SCAN+rVV10": 3.75, "optB88-vdW": 3.19, "RPBE": 4.39, "range": "1.20 eV, 33% of their mean size (0.56 eV without RPBE)", "signs": "agree"}, "in_rev-vdW-DF2": {"bonded": "C to 4 Al; C to 1 Al", "bonds_to_the_slab_Å": {"C1–Al(s)": [2.01, 2.08, 2.08, 2.23], "C6–Al(s)": [2.02]}, "own_bonds_Å": {"C1–C2": 1.5, "C2–H3": 1.1, "C2–C4": 1.35, "C4–H5": 1.1, "C4–C6": 1.5, "C6–H7": 1.11, "C6–H8": 1.11}, "bader_charge_e": -2.95, "bader_charges_e": {"C1": -2.18, "C2": -0.06, "H3": -0.0, "C4": -0.04, "H5": 0.0, "C6": -0.62, "H7": -0.03, "H8": -0.03}, "work_function_eV": {"clean": 3.87, "with_it": 3.99}, "largest_move_of_a_slab_atom_Å": 0.48, "poses_and_their_eV_above_it_on_the_structures_mesh": [["C to 4 Al; C to 1 Al", 0.0], ["C to 4 Al; C to 1 Al (×2)", 0.3], ["C to 4 Al; C to 1 Al (×3)", 0.31]], "structure_Å": "C1 0.00 0.00 0.95; C2 0.07 0.12 2.44; H3 -0.40 -0.66 3.05; C4 0.68 1.15 3.07; H5 0.68 1.16 4.17; C6 1.34 2.25 2.30; H7 2.41 2.33 2.59; H8 0.91 3.23 2.58; Al(s) 1.65 -0.82 -0.02; Al(s) -1.50 1.06 -0.02; Al(s) 1.10 1.84 0.34; Al(s) -0.91 -1.53 0.02"}, "run_times": ["a search for a fragment's poses with the learned potential PET-MAD (98 atoms): 462 s on 16 vCPUs (AMD EPYC).", "relaxations with a learned potential, and not DFT (98 atoms): 28 s on one shared H100.", "rev-vdW-DF2 relaxation of a slab, 5 runs (90 to 98 atoms): 31 to 288 s each on 16 vCPUs (AMD EPYC).", "rev-vdW-DF2 single point on a slab, with a search for lower electronic states, 3 runs (90 to 98 atoms): 43 to 738 s each on 16 vCPUs (Intel Xeon).", "r²SCAN+rVV10 single point on a slab, with a search for lower electronic states, 2 runs (90 to 98 atoms): 135 to 514 s each on 16 vCPUs (AMD EPYC, Intel Xeon).", "optB88-vdW single point on a slab, with a search for lower electronic states, 2 runs (90 to 98 atoms): 32 to 67 s each on 16 vCPUs (AMD EPYC, Intel Xeon).", "RPBE single point on a slab, with a search for lower electronic states, 2 runs (90 to 98 atoms): 42 to 133 s each on 16 vCPUs (AMD EPYC, Intel Xeon).", "rev-vdW-DF2 force constants of an adsorbate by finite differences in the DFT code, 2 runs (98 atoms): 467 to 782 s each on 16 vCPUs (Intel Xeon)."]}